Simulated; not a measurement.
{"formula": "Fe6GaSi", "space_group": "P4/mmm", "property": "optical response and colour of a metal", "method": {"name": "r²SCAN", "program": "dft", "known_error": "In our tests on 21 metals, its reflectance near 633 nm missed the measured one by 4 percentage points in the median, but by 19 to 28 in copper, TiN and AuAl₂, and in an earlier test by 38 in VN."}, "notes": ["The spectrum is that of independent particles, without local fields or spin–orbit coupling. The free electrons' damping isn't calculated, but taken as 0.1 eV. The transitions between bands are smeared by 0.1 eV, and their lifetimes, which would smooth peaks and dips, are left out.", "A reflectance is a flat surface's at normal incidence, and the colour is that of its mirror reflection in daylight. They and ε are means over polarisations. The film is free-standing and has that mean ε, and the sunlight is AM1.5G. The sphere is far smaller than the wavelength, and a value for a range is a mean over photon energy.", "These are the figures of the magnetic order that is given, and can change much with that order. The plasma energy and colour can be far off if the moments are false.", "The lowest plasmon is taken as the first energy at which ε₁ rises through zero with an ε₂ under 2, or under 5 if that zero is sharp. The strongest peak of energy loss can lie far higher. Over 8 eV ε₁ often grazes zero, so the plasmon can be many eV wide, and another zero could have counted. Its energy hasn't been tested against measurement.", "The remaining notes are on the crystal's structure and ground state.", "r²SCAN puts the magnetic metals Cr, Fe and Co too low in energy beside many of their compounds, so one that has been made can seem unstable, most of all where that element is among its competing phases.", "r²SCAN can give a metal moments that are too large, or that the real one lacks, and can choose the wrong order."], "caution": "The crystal's structure or ground state is in some doubt; see the notes after the results.", "values": {"unscreened_plasma_energy_of_free_electrons_eV": 5.78, "least_unscreened_plasma_energy_over_polarisations_eV": 5.47, "polarisation_of_plasmon_and_onset": "none, as they are those of the mean ε", "lowest_plasmon_eV": 18.67, "interband_onset_eV": null, "reflectance_percent": {"450 nm": 52, "550 nm": 51, "633 nm": 52, "650 nm": 52}, "permittivity_at_633_nm": {"ε1": -0.13, "ε2": 18}, "interband_ε2": {"0.5 eV": 42, "0.75 eV": 26, "1 eV": 21, "1.25 eV": 20, "1.5 eV": 18, "2 eV": 18, "3 eV": 13, "5 eV": 7.0}, "plasmonic_quality_−ε1/ε2_at_633_nm": 0.01, "colour_CIELAB": {"L*": 77, "a*": 1, "b*": 0, "C*": 1}, "sunlight_absorbed_by_an_opaque_piece_percent": 39, "daylight_through_a_10_nm_film_percent": 25, "width_of_hyperbolic_range_eV": 0.0, "absorption_of_a_small_sphere_in_water_um2_per_um3": {"400 to 700 nm": 16, "700 to 1350 nm": 6.7}, "mean_interband_ε2_from_800_to_2500_nm": 24}, "structure": {"cell": {"a": 4.197, "c": 5.332}, "sites": [["Fe", "1a", 0, 0, 0], ["Fe", "1d", 0.5, 0.5, 0.5], ["Fe", "4i", 0, 0.5, 0.2402], ["Ga", "1b", 0, 0, 0.5], ["Si", "1c", 0.5, 0.5, 0]], "relaxed_in": "r²SCAN", "starting_structure": "a calculated one from the Open Quantum Materials Database"}, "ground_state": {"method": "r²SCAN", "program": "dft", "energy_above_hull_meV_per_atom": 35, "magnetic_order": "ferromagnetic"}, "notes_on_the_results": {"notes": ["The DFT code found the electrons' ground state again for the spectrum, with its own PAW datasets, at the structure that an earlier build had relaxed. The spectrum's ε₁ includes, at each photon energy, the part from the empty bands above those that are summed, and from the atoms' cores where their datasets allow that.", "The free electrons' plasma energy is 5.78 eV (5.9 across c and 5.5 along c). The mean ε₁ first rises through zero at 2.20 eV, but with an ε₂ of 17 that is too damped to count as a plasmon. The lowest zero that is sharp, or has little loss, is the plasmon at 18.67 eV.", "The mean ε₂ of the transitions between bands is already over 1 at 0.3 eV, the lowest energy that is looked at, so no onset is given. A clear window, in which it stays under 1 just above the plasmon, is looked for only where the plasmon lies under 5 eV.", "At 633 nm, by axis, ε is −2.8 + 19i across c and 5.2 + 16i along c. Depending on the polarisation, it reflects 56% across c and 45% along c, a contrast of 11 points.", "The absorption of a small sphere of it in water has no strong, clear peak between 0.5 and 5 eV, but rises to 62 μm² per μm³ by 5 eV. The sphere's plasmon needs ε₁ near −3.5 and a small ε₂.", "From 1.74 eV to 2.49 eV, ε₁ is negative for one polarisation and positive for another, and that is the widest of several such stretches. But to count as hyperbolic it has to be larger in size than ε₂ in both, and no such range is 0.05 eV wide. Within that stretch it comes nearest at 2.04 eV, where ε is −3.0 + 18i across c and 5.3 + 17i along c.", "The remaining notes are on the crystal's structure and ground state.", "Another structure of this formula, one built by analogy with a form of Ni₆GaSi, in space group P4/mmm too but with its atoms arranged differently, lies 33 meV per atom below the crystal."]}, "run_times": {"this_property": ["r²SCAN single point with independent-particle optics (8 atoms, 972 k-points, 61 empty bands, k·p interpolation between 486 of the k-points, spin-polarised): 87 s on 16 vCPUs (Intel Xeon)."]}}